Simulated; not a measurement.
{"formula": "CsYPuBr6", "space_group": "P-31c", "property": "magnetic ground state among collinear orders", "method": {"name": "r²SCAN+rVV10", "program": "dft", "known_error": "On compounds of Ce, Yb and the actinides in our tests, it told rightly whether a magnet has a net moment or is an antiferromagnet in 29 of 41, and gave moments to 30 of 43 that have no magnetic order."}, "notes": ["The moments are spins alone, and a site's is that within a sphere whose radius is about 0.4 of its atom's shortest bond.", "The values with spin–orbit coupling rest on a further run, with no atom moved and the spins started along c. All the others leave it out. A small change in an actinide's spin doesn't show that the coupling matters little.", "A partly filled 5f shell has several states in r²SCAN, and a calculation can end in one that is up to 0.1 eV per atom above the lowest, with another gap and another ranking of the magnetic orders.", "The moments on plutonium are the spins alone, without the orbital moment, which opposes the spin and is usually as large or larger. The real moments on plutonium, and their order, may be quite different, or they may vanish. With five 5f electrons plutonium's real moment is about 1 μB at most, and with six it is zero, so a larger spin here doesn't mean a larger real moment.", "r²SCAN puts the filled 5f levels of plutonium too high and the empty ones too low, so the real gap may be much wider than r²SCAN's, as it was by 1.5 to 2 eV in our tests of three dioxides.", "The ground state's two gaps alone don't show whether spin–orbit coupling has inverted the bands.", "With spin–orbit coupling a gap in r²SCAN+rVV10 is usually too narrow, unless the bands are inverted, so it needn't be nearer the real one than the gap without."], "caution": "Some of these results are doubtful; see the notes after them.", "values": {"magnetic_order": "ferromagnetic", "kind_of_order_is_decided_in_this_method": false, "net_moment_μB_per_formula_unit": 6.0, "magnetisation_T": 0.19, "site_moments_μB": {"Y": 0.06, "Pu": 5.47}, "with_spin_orbit": {"sizes_of_spin_moments_μB": {"Pu": 5.28}, "net_spin_moment_μB_per_formula_unit": 5.86}, "without_it_on_the_same_k_points": {"sizes_of_spin_moments_μB": {"Pu": 5.47}, "net_spin_moment_μB_per_formula_unit": 6.0}, "list_of_orders": [{"order": "parallel spins", "energy_meV_per_magnetic_atom": 0}, {"order": "spins opposed in none of the Pu–Pu pairs at 7.59 Å and half at 8.61 Å", "energy_meV_per_magnetic_atom": 0.1}, {"order": "spins opposed in none of the Pu–Pu pairs at 7.59 Å and all at 8.61 Å", "energy_meV_per_magnetic_atom": 0.1}, {"order": "spins opposed in 2/3 of the Pu–Pu pairs at 7.59 Å and 1/3 at 8.61 Å", "energy_meV_per_magnetic_atom": 0.8}]}, "structure": {"cell": {"a": 7.585, "c": 14.815}, "sites": [["Cs", "2b", 0, 0, 0], ["Y", "2c", "1/3", "2/3", 0.25], ["Pu", "2d", "2/3", "1/3", 0.25], ["Br", "12i", 0.018, 0.3915, 0.1372]], "relaxed_in": "r²SCAN+rVV10", "starting_structure": "a calculated one from the Alexandria database"}, "ground_state": {"method": "r²SCAN+rVV10", "program": "dft", "energy_above_hull_meV_per_atom": 54}, "notes_on_the_results": {"notes": ["By their coarse meshes of k-points, the list's energies can be several meV off.", "The magnetic order is undecided, since the lowest states are too close to rank with confidence. One of them has opposed spins and no net moment, and the values are for another. The spins lie 7.6 Å or more apart and hardly couple, so they would be paramagnetic at all but the lowest temperatures.", "This is the lowest state found from 11 collinear starts. The list's distances and energies, per Pu, are from rougher runs with fewer k-points, on the structure relaxed from parallel spins. The list leaves out further states, from +0.8 up.", "A run with spin–orbit coupling can settle in several states, so it was started both afresh and from the saved density of a run without the coupling. The start from the density gives the values with the coupling, since it ended 23 meV per Pu atom below the fresh start, which had a gap of 0.35 eV. These starts can't rule out a still lower state. Each run that read the density was on the DFT code, and its time includes a repeat of the run that saved it."]}}